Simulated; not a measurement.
{"formula": "InGa7Sb8", "space_group": "F-43m", "property": "orbital make-up of the electronic states", "method": {"name": "r²SCAN+rVV10, with Löwdin's projections of the states", "program": "our DFT code", "known_error": "In our tests on 61 crystals, our DFT code and VASP agreed within 0.05 eV on a centre and 1 point on a share nine times in ten, but another choice of orbitals often changes a share by 10 to 60% of itself, and typically moves a centre by 0.1 eV, or by 0.3 for an early metal's d and 0.7 for a metal's p."}, "notes": ["Our DFT code projects the states on free atoms' orbitals, made orthogonal by Löwdin's method, and our own script averages over energy, so counts and shares are approximate.", "A shell's centre is the mean energy of the middle 80% of its filled states, over all its element's atoms, and its marks are the means around their 10% and 90% points. Its count includes its share of the bonds, so a formally empty shell has one too.", "Energies are from the valence-band top, and states are counted down to −17 eV. A shell may have gaps between its marks, so its centre is a mean and needn't be a level. Weight in a distant band can pull a mark far out, and the centre too.", "The shares of the highest filled and the lowest empty state are means over any states that are degenerate with them. Those within 0.3 eV can differ, since a flatter band nearby can outweigh that state.", "The rest of the states lies in shells that aren't named, such as most elements' outer s, or in no orbital, as between the atoms.", "These states are calculated without spin–orbit coupling, which would split In 5p and Sb 5p, and could mix or swap the make-up of the band edges.", "The remaining notes are on the crystal's structure and ground state.", "With spin–orbit coupling a gap in r²SCAN+rVV10 is usually too narrow, so it needn't be nearer the real one than the gap without."], "caution": "Some of these results are doubtful; see the notes after them.", "structure": {"cell": {"a": 12.317}, "sites": [["In", "4a", 0, 0, 0], ["Ga", "4b", 0.5, 0.5, 0.5], ["Ga", "24g", 0.0002, 0.25, 0.25], ["Sb", "16e", 0.375, 0.375, 0.375], ["Sb", "16e", 0.8707, 0.8707, 0.8707]], "relaxed_in": "r²SCAN+rVV10", "starting_structure": "an ordered model of a disordered alloy, made by putting other elements into a structure from the Materials Project or the Crystallography Open Database and relaxing it with the learned potential PET-OMat"}, "values": {"filled_shells": {"In 5s": {"electrons_per_atom": 1.1, "centre_eV": -6.15, "lower_mark_eV": -10.4, "upper_mark_eV": -3.1}, "In 5p": {"electrons_per_atom": 1.9, "centre_eV": null, "lower_mark_eV": null, "upper_mark_eV": -1.0}, "Ga 4s": {"electrons_per_atom": 1.2, "centre_eV": -7.02, "lower_mark_eV": -10.8, "upper_mark_eV": -3.8}, "Ga 4p": {"electrons_per_atom": 2.0, "centre_eV": null, "lower_mark_eV": null, "upper_mark_eV": -1.4}, "Sb 5s": {"electrons_per_atom": 1.4, "centre_eV": -9.67, "lower_mark_eV": -11.1, "upper_mark_eV": -5.4}, "Sb 5p": {"electrons_per_atom": 3.4, "centre_eV": -3.0, "lower_mark_eV": -6.5, "upper_mark_eV": -1.1}}, "shares_within_0.3_eV_of_the_valence_band_top_percent": {"Sb 5p": 76, "Ga 4p": 16, "In 5p": 5, "the rest": 2}, "shares_within_0.3_eV_of_the_conduction_band_bottom_percent": {"Ga 4s": 45, "Sb 5s": 30, "Ga 4p": 12, "Sb 5p": 11, "In 5p": 1, "the rest": 2}, "shares_of_the_highest_filled_state_percent": {"Sb 5p": 80, "Ga 4p": 13, "In 5p": 5, "the rest": 2}, "shares_of_the_lowest_empty_state_percent": {"Ga 4s": 56, "Sb 5s": 37, "Ga 4p": 3, "Sb 5p": 3, "the rest": 1}}, "ground_state": {"method": "r²SCAN+rVV10", "program": "our DFT code", "energy_above_hull_meV_per_atom": 10, "magnetic_order": "none"}, "notes_on_the_results": {"notes": ["Part of In 5p lies far down, among the s bands, which pull its lower mark down to −10.1 eV, and can pull its centre too, which comes out at −3.65 eV, so neither is given as a value.", "Part of Ga 4p lies far down, among the s bands, which pull its lower mark down to −10.0 eV, and can pull its centre too, which comes out at −3.90 eV, so neither is given as a value.", "At the conduction-band bottom the band is so light that few k-points lie near it, so the shares within 0.3 eV of it may be off by 10 points.", "The remaining notes are on the crystal's structure and ground state.", "In r²SCAN+rVV10, a gap as narrow as this crystal's is often half the real one, or less."]}, "run_times": {"this_property": ["Our DFT code, r²SCAN+rVV10 single point with density of states (16 atoms, 4×4×4 k-mesh, 8×8×8 k-mesh for the density of states): 35 s on 16 vCPUs (AMD EPYC)."]}}